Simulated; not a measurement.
{"material": "amorphous SiO₂/largely crystalline HfO₂ with an oxide layer of 75% Li and 25% Y", "family": "dipole layers between amorphous silica and largely crystalline hafnia", "design": {"dopant": "Y", "codopant": "Li", "share": 75}, "added_cations_1e14_per_cm2": {"Li": 5.44, "Y": 1.81}, "method": "Learned potentials made this structure. NEP89 quenched the two films, and PET-MAD relaxed them, and then, with every mass set to 25 u, melted the middle of the stack at 5000 K, held it at 3200 K for 4.5 ps, cooled it to 1400 K in 9 ps and then to 100 K, and relaxed it. r²SCAN at 500 eV (PAW, Γ point, dipole correction) then relaxed it for up to 12 steps, towards 0.12 eV/Å. Atoms tagged 0 stayed where the potentials put them, and those tagged 2 moved as one body. The undoped stacks' and crystalline oxides' values were calculated beforehand in the DFT code, with the same PAW files. A threshold shift is the vacuum step of a blank, which is the same stack with a layer of HfO₂, less this stack's.", "check_against_measurements": "This method missed its check: for six elements, differences between mean shifts were 0.32 V off, where 0.25 was allowed and predicting no change gives 0.44. That supports a large change's direction, and not its size. The other quantities are unchecked. No measured shift was compared for Li. Measured with Y alone, in other stacks: −0.14 V for 0.1 nm of its oxide, and −0.22 V for 0.7 nm (Zheng et al., IEEE Transactions on Electron Devices, 2022).", "limits": "There is no silicon channel, gate metal or fixed charge, and the layer was put at the interface by hand. The potentials have no explicit long-range electrostatics. PET-MAD's energies favour large dipoles more than r²SCAN's do, so it probably exaggerates differences between layers. The slab's free faces can set its gap. The melt's height is fixed by an assumed volume for each oxide, which the added thickness mostly repeats.", "note": "This is one small glass. Its step scatters from glass to glass by 0.6 to 1.2 V, depending on the layer, so only the mean of many is a prediction. A state's shares are as the DFT code divides it among the atoms, and another division would give other shares.", "zero_of_the_shifts": "The blank only adds HfO₂ to HfO₂, which should shift nothing, yet its vacuum step lies 0.26 ± 0.05 V from that of the stack with no layer, for an unknown cause. So the zero of these shifts is unsure by about that much, and those from the blank were mostly more negative than the measured ones.", "threshold_shift_of_all_cells_V": {"mean": -0.751, "standard_error": 0.082, "cells": 127, "mean_from_the_stack_with_no_layer": -0.49}, "r2SCAN": {"vacuum_step_hafnia_less_silica_eV": 0.132, "slab_gap_eV": 4.25, "highest_filled_state_shares": {"O": 0.95, "Si": 0.0, "Hf": 0.05, "Li": 0.0, "Y": 0.0}, "lowest_empty_state_shares": {"O": 0.73, "Si": 0.2, "Hf": 0.03, "Li": 0.03, "Y": 0.01}, "threshold_shift_V": -2.131, "largest_force_left_eV_per_angstrom": 0.05, "dopants": {"Li": {"effective_coordination_number": 3.52, "oxygen_bond_angstrom": 1.979, "share_of_its_oxygens_on_Si": 0.48, "share_of_its_oxygens_on_Hf": 0.62}, "Y": {"effective_coordination_number": 4.97, "oxygen_bond_angstrom": 2.206, "share_of_its_oxygens_on_Si": 0.22, "share_of_its_oxygens_on_Hf": 0.78}}, "Si_O_Si_bridges": 45, "oxygens_on_one_Si": 6, "O_O_bonds": 0}, "HSE06_on_that_structure": {"vacuum_step_hafnia_less_silica_eV": 0.062, "slab_gap_eV": 5.257}, "structure_from_the_learned_potentials": {"cell_angstrom": [10.5, 10.5, 28.0], "elements": "O O O O Si O O Si O O O Si O O Si O O Si O O O O O O O O O O Si O Si O Si O O Si O Si O O O O Si O Si O O Si O O Si Si Si O O Si O O O O O Si Si O Si Si O Si Si Si O O O O O O O O O O O Hf Hf O Hf Hf O O O O O O O O O O O O O Hf O Hf O Hf O O O Hf O O O O Hf O O O O O Hf O Hf O Hf Hf Hf Hf Hf Hf Hf Hf O O O Hf Hf O O Hf O O O Hf O Hf Li O O Y O O Li O Li Y Li Li O Li", "tags": "10111101010011110011001101001001100010001001010101010111000000010100100111211111222121211122212122222212121112221111221211211111212212222222111211111111111111", "positions_angstrom": [[0.984, 1.867, 9.994], [8.316, 8.392, 5.534], [4.694, 3.676, 11.831], [1.254, 10.379, 12.738], [1.265, 1.498, 12.968], [8.692, 5.222, 12.877], [6.318, 6.711, 5.356], [4.02, 2.183, 11.674], [1.421, 1.264, 5.61], [6.447, 0.458, 10.328], [6.534, 1.057, 6.034], [5.37, 5.598, 6.047], [4.103, 9.595, 10.265], [4.346, 5.249, 9.754], [8.534, 8.745, 11.65], [10.442, 2.276, 12.287], [9.181, 1.003, 5.676], [1.27, 0.757, 8.906], [7.95, 10.093, 12.273], [8.977, 1.118, 10.415], [0.269, 9.429, 5.81], [5.67, 9.144, 5.842], [7.651, 7.449, 11.992], [3.087, 7.487, 9.055], [2.613, 5.385, 7.65], [6.722, 5.153, 11.029], [7.86, 4.992, 8.212], [8.038, 2.604, 7.392], [5.079, 5.17, 11.22], [3.978, 0.631, 5.81], [2.709, 4.539, 6.266], [9.091, 6.102, 10.256], [2.76, 8.742, 10.05], [3.137, 3.019, 6.563], [5.168, 0.045, 8.108], [8.206, 8.943, 8.434], [1.484, 9.706, 9.51], [0.126, 0.5, 6.193], [1.202, 4.577, 5.674], [2.591, 0.856, 7.98], [2.493, 2.234, 12.223], [9.595, 8.329, 7.856], [6.825, 8.054, 6.117], [4.691, 6.327, 12.221], [2.78, 1.459, 6.479], [4.143, 1.7, 10.108], [8.992, 4.563, 5.872], [8.048, 5.909, 11.588], [10.44, 6.802, 5.882], [4.796, 1.155, 12.596], [10.389, 5.257, 6.355], [1.124, 8.741, 12.646], [3.793, 6.082, 8.491], [10.112, 8.482, 11.977], [9.558, 3.65, 10.0], [7.62, 0.938, 11.358], [3.939, 5.173, 5.378], [8.042, 10.459, 7.869], [7.034, 8.044, 7.746], [0.086, 0.824, 7.805], [4.993, 6.322, 7.448], [9.786, 8.22, 6.24], [7.77, 4.099, 6.862], [8.489, 8.852, 10.003], [9.235, 4.966, 9.081], [4.97, 0.351, 9.692], [6.305, 4.276, 6.204], [5.329, 0.082, 6.485], [10.061, 2.275, 10.673], [7.97, 1.132, 6.757], [10.423, 5.112, 7.989], [2.119, 8.205, 11.443], [10.465, 5.879, 15.802], [9.731, 3.734, 18.988], [5.611, 7.172, 22.59], [6.021, 8.801, 17.392], [3.96, 3.594, 19.119], [6.596, 2.684, 17.716], [4.325, 0.136, 18.832], [9.56, 0.104, 19.067], [8.374, 1.92, 20.828], [1.654, 8.917, 22.217], [4.24, 0.169, 21.117], [3.197, 5.243, 14.977], [9.488, 3.671, 21.117], [3.497, 5.481, 18.519], [5.652, 5.415, 20.634], [1.423, 7.923, 13.994], [1.292, 0.336, 17.811], [8.348, 5.16, 17.078], [8.053, 7.167, 22.643], [2.801, 0.168, 22.641], [3.125, 5.419, 20.829], [3.593, 10.375, 16.036], [0.36, 7.17, 22.589], [9.204, 8.973, 16.855], [5.611, 3.668, 22.592], [0.404, 8.917, 20.632], [2.802, 3.668, 22.644], [1.653, 5.418, 22.216], [8.053, 0.168, 22.641], [6.906, 8.917, 22.218], [7.231, 0.42, 15.501], [1.654, 1.916, 22.217], [9.849, 7.148, 18.871], [0.402, 5.419, 20.63], [3.888, 2.454, 16.746], [0.089, 9.021, 18.205], [4.0, 7.334, 18.954], [3.124, 1.92, 20.828], [8.376, 8.918, 20.828], [8.373, 5.419, 20.827], [8.492, 5.488, 15.068], [1.3, 1.738, 14.574], [1.798, 5.619, 17.58], [6.27, 5.117, 14.814], [8.052, 3.67, 22.644], [5.652, 1.91, 20.635], [4.712, 4.154, 15.651], [0.401, 1.909, 20.632], [2.206, 1.373, 16.38], [8.736, 3.433, 14.853], [6.904, 1.916, 22.219], [7.403, 8.966, 15.97], [3.939, 8.86, 17.419], [10.178, 5.418, 17.925], [10.43, 1.873, 18.442], [7.623, 2.268, 16.03], [4.239, 3.67, 21.121], [4.936, 1.994, 18.483], [2.802, 7.168, 22.642], [5.652, 8.916, 20.634], [5.017, 5.136, 17.324], [9.49, 0.169, 21.115], [6.905, 5.418, 22.219], [3.124, 8.918, 20.827], [0.361, 3.67, 22.586], [4.24, 7.17, 21.118], [5.612, 0.169, 22.59], [0.361, 0.169, 22.589], [9.302, 1.727, 16.86], [1.915, 6.782, 15.666], [1.745, 8.274, 17.183], [9.49, 7.169, 21.115], [6.754, 8.916, 19.146], [5.874, 8.993, 14.472], [3.857, 7.536, 15.921], [5.17, 0.453, 14.545], [1.147, 2.88, 17.16], [7.489, 2.229, 12.235], [10.405, 2.859, 15.611], [7.715, 7.294, 14.952], [10.421, 8.043, 9.821], [5.289, 6.993, 14.184], [6.815, 4.74, 18.087], [6.17, 3.079, 13.1], [5.801, 2.57, 14.906], [8.834, 3.268, 13.014]]}, "structure_after_r2SCAN": {"cell_angstrom": [10.5, 10.5, 28.0], "elements": "O O O O Si O O Si O O O Si O O Si O O Si O O O O O O O O O O Si O Si O Si O O Si O Si O O O O Si O Si O O Si O O Si Si Si O O Si O O O O O Si Si O Si Si O Si Si Si O O O O O O O O O O O Hf Hf O Hf Hf O O O O O O O O O O O O O Hf O Hf O Hf O O O Hf O O O O Hf O O O O O Hf O Hf O Hf Hf Hf Hf Hf Hf Hf Hf O O O Hf Hf O O Hf O O O Hf O Hf Li O O Y O O Li O Li Y Li Li O Li", "tags": "10111101010011110011001101001001100010001001010101010111000000010100100111211111222121211122212122222212121112221111221211211111212212222222111211111111111111", "positions_angstrom": [[0.975, 1.893, 9.957], [8.316, 8.392, 5.534], [4.676, 3.768, 11.854], [1.258, 10.432, 12.568], [1.269, 1.54, 12.857], [8.696, 5.318, 12.761], [6.318, 6.711, 5.356], [4.045, 2.258, 11.655], [1.421, 1.264, 5.61], [6.438, 0.457, 10.31], [6.534, 1.057, 6.034], [5.37, 5.598, 6.047], [4.058, 9.66, 10.26], [4.318, 5.212, 9.722], [8.495, 8.835, 11.633], [10.421, 2.296, 12.224], [9.181, 1.003, 5.676], [1.27, 0.757, 8.906], [7.977, 10.206, 12.255], [8.96, 1.137, 10.335], [0.269, 9.429, 5.81], [5.67, 9.144, 5.842], [7.597, 7.541, 11.955], [3.123, 7.508, 9.031], [2.613, 5.385, 7.65], [6.669, 5.249, 10.995], [7.86, 4.992, 8.212], [8.038, 2.604, 7.392], [5.028, 5.248, 11.199], [3.978, 0.631, 5.81], [2.709, 4.539, 6.266], [9.057, 6.156, 10.194], [2.756, 8.753, 10.021], [3.137, 3.019, 6.563], [5.168, 0.045, 8.108], [8.206, 8.943, 8.434], [1.469, 9.704, 9.475], [0.126, 0.5, 6.193], [1.202, 4.577, 5.674], [2.591, 0.856, 7.98], [2.486, 2.314, 12.136], [9.595, 8.329, 7.856], [6.825, 8.054, 6.117], [4.596, 6.486, 12.072], [2.78, 1.459, 6.479], [4.188, 1.786, 10.074], [8.992, 4.563, 5.872], [8.003, 6.008, 11.512], [10.44, 6.802, 5.882], [4.764, 1.19, 12.562], [10.389, 5.257, 6.355], [1.08, 8.801, 12.554], [3.793, 6.082, 8.491], [10.074, 8.539, 11.897], [9.555, 3.679, 10.004], [7.605, 1.017, 11.303], [3.939, 5.173, 5.378], [8.042, 10.459, 7.869], [7.034, 8.044, 7.746], [0.086, 0.824, 7.805], [4.993, 6.322, 7.448], [9.786, 8.22, 6.24], [7.77, 4.099, 6.862], [8.46, 8.897, 9.992], [9.235, 4.966, 9.081], [4.957, 0.396, 9.688], [6.305, 4.276, 6.204], [5.329, 0.082, 6.485], [10.042, 2.281, 10.625], [7.97, 1.132, 6.757], [10.423, 5.112, 7.989], [2.074, 8.203, 11.383], [10.258, 5.974, 15.647], [9.499, 3.687, 18.696], [5.302, 7.149, 22.285], [5.862, 8.703, 17.226], [3.733, 3.517, 18.789], [6.536, 2.838, 17.736], [4.102, 0.144, 18.511], [9.31, 0.1, 18.755], [8.065, 1.897, 20.522], [1.345, 8.894, 21.911], [3.931, 0.146, 20.812], [2.865, 5.15, 14.849], [9.179, 3.647, 20.812], [3.305, 5.415, 18.228], [5.343, 5.392, 20.329], [1.302, 7.995, 13.901], [1.128, 0.273, 17.622], [8.123, 5.076, 16.859], [7.744, 7.143, 22.337], [2.493, 0.145, 22.336], [2.816, 5.396, 20.524], [3.395, 10.268, 15.799], [0.052, 7.147, 22.283], [9.164, 9.034, 16.491], [5.302, 3.645, 22.287], [0.095, 8.893, 20.326], [2.493, 3.645, 22.339], [1.344, 5.395, 21.911], [7.744, 0.144, 22.335], [6.597, 8.894, 21.912], [6.881, 0.597, 15.931], [1.345, 1.893, 21.911], [9.539, 7.168, 18.595], [0.093, 5.396, 20.325], [3.908, 2.318, 16.352], [-0.088, 9.029, 17.959], [3.784, 7.257, 18.681], [2.816, 1.896, 20.523], [8.067, 8.894, 20.522], [8.064, 5.396, 20.521], [8.366, 5.571, 14.911], [1.256, 1.756, 14.448], [1.552, 5.622, 17.425], [6.043, 5.227, 14.398], [7.744, 3.646, 22.339], [5.343, 1.887, 20.329], [4.569, 4.238, 15.32], [0.092, 1.886, 20.327], [2.114, 1.314, 16.234], [8.618, 3.54, 14.68], [6.596, 1.893, 21.913], [7.252, 9.087, 15.882], [3.759, 8.82, 17.219], [9.965, 5.426, 17.756], [10.298, 1.849, 18.186], [7.545, 2.475, 16.042], [3.93, 3.646, 20.815], [4.847, 1.99, 18.208], [2.493, 7.145, 22.337], [5.344, 8.893, 20.329], [4.853, 5.102, 17.032], [9.181, 0.146, 20.81], [6.596, 5.395, 21.913], [2.816, 8.895, 20.522], [0.053, 3.647, 22.281], [3.931, 7.147, 20.812], [5.303, 0.146, 22.285], [0.052, 0.145, 22.283], [9.303, 1.76, 16.508], [1.756, 6.77, 15.5], [1.628, 8.24, 17.018], [9.181, 7.146, 20.81], [6.564, 8.834, 18.958], [5.932, 9.276, 14.286], [3.734, 7.505, 15.67], [5.062, 0.675, 14.61], [1.162, 2.848, 17.058], [7.48, 2.373, 12.071], [10.357, 2.896, 15.382], [7.465, 7.338, 14.896], [10.411, 8.102, 9.862], [5.285, 7.257, 13.996], [6.596, 4.81, 17.99], [6.368, 3.439, 13.092], [5.883, 2.729, 14.761], [8.865, 3.368, 12.895]]}, "run_times": ["melt and quench of 2 cells with the learned potential PET-MAD, 64 runs (158 atoms): 1,985 to 5,179 s each on 4 vCPUs (AMD EPYC, Intel Xeon).", "r²SCAN relaxation, 127 runs (158 atoms): 90 to 595 s each on 16 vCPUs (AMD EPYC, Intel Xeon).", "HSE06 single point, 4 runs (158 atoms): 403 to 1,016 s each on 16 vCPUs (AMD EPYC, Intel Xeon)."]}